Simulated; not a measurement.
{"formula": "ScZrIr2Ga4", "space_group": "Amm2", "property": "electric field gradients and quadrupole couplings", "method": {"name": "r²SCAN", "program": "dft", "known_error": "These runs use's own PAW data, which differ from the ground state's."}, "notes": ["The gradients are for atoms at rest. Vzz is the tensor's principal value of largest size. A coupling is the size of eQVzz/h, for the isotope's tabulated quadrupole moment Q (Stone, IAEA, INDC(NDS)-0833, 2021). A site's number counts its element's sites in the structure's order.", "Spin–orbit coupling is left out, which can move the gradients at and beside Ir. In our tests it moved some heavy elements' by next to nothing, and Bi's in Bi₂Se₃ by over half."], "caution": "Some of these results are doubtful; see the notes after them.", "values": {"sites": {"Sc": {"Vzz_1e21_V_per_m2": -3.68, "asymmetry": 0.69, "isotope": "45Sc", "quadrupole_coupling_size_MHz": 19.6, "highest_NQR_line_MHz": 3.98}, "Zr": {"Vzz_1e21_V_per_m2": -8.85, "asymmetry": 0.66, "isotope": "91Zr", "quadrupole_coupling_size_MHz": 37.7, "highest_NQR_line_MHz": 10.6}, "Ir1": {"Vzz_1e21_V_per_m2": 12.6, "asymmetry": 0.29, "Vzz_axis": "along a", "isotope": "191Ir", "quadrupole_coupling_size_MHz": 248, "highest_NQR_line_MHz": 126}, "Ir2": {"Vzz_1e21_V_per_m2": 20.9, "asymmetry": 0.4, "Vzz_axis": "along a", "isotope": "191Ir", "quadrupole_coupling_size_MHz": 413, "highest_NQR_line_MHz": 212}, "Ga1": {"Vzz_1e21_V_per_m2": 4.84, "asymmetry": 0.23, "isotope": "69Ga", "quadrupole_coupling_size_MHz": 20.0, "highest_NQR_line_MHz": 10.1}, "Ga2": {"Vzz_1e21_V_per_m2": 3.87, "asymmetry": 0.04, "isotope": "69Ga", "quadrupole_coupling_size_MHz": 16.0, "highest_NQR_line_MHz": 8.0}}}, "structure": {"cell": {"a": 6.498, "b": 4.213, "c": 9.728}, "sites": [["Sc", "2a", 0, 0, 0], ["Zr", "2b", 0.5, 0, 0.1694], ["Ir", "2a", 0, 0, 0.2884], ["Ir", "2b", 0.5, 0, 0.8831], ["Ga", "4c", 0.2002, 0, 0.7166], ["Ga", "4c", 0.2994, 0, 0.4553]], "relaxed_in": "r²SCAN", "starting_structure": "a calculated one from the Open Quantum Materials Database"}, "ground_state": {"method": "r²SCAN", "program": "dft", "energy_above_hull_meV_per_atom": 30, "magnetic_order": "none"}, "notes_on_the_results": {"notes": ["By Löwdin's projections in the DFT code, Ir1's d orbitals hold 8.11 electrons, and dxy + dx²−y² − (dxz + dyz)/2 − dz² is +0.07, with z along the axis of Vzz; Ir2's d orbitals hold 8.08 electrons, and dxy + dx²−y² − (dxz + dyz)/2 − dz² is −0.01, with z along the axis of Vzz. These counts move charge from anions to cations, so they compare only between sites with like neighbours, and to about 0.03 electron. A positive imbalance makes Vzz more positive, but uneven p orbitals, which aren't counted, often outweigh it.", "The gradient at Ir1 and Ir2 is less sure than the known error says.", "At Sc, Zr, Ga1 and Ga2, a coarser mesh of k-points may change the gradient by up to a quarter, or by 0.04 × 10²¹ V/m² where it is small."]}, "run_times": {"this_property": ["r²SCAN single point with electric field gradients (8 atoms, 3,240 k-points): 3.5 min on 4 vCPUs (Intel Xeon).", "r²SCAN single point with electric field gradients on a coarser k-mesh as a check (8 atoms, 1,350 k-points): 50 s on 4 vCPUs (Intel Xeon).", "r²SCAN single point (8 atoms, 750 k-points): 66 s on 4 vCPUs (AMD EPYC).", "Together these used 22 vCPU-minutes."]}}